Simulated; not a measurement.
{"formula": "Na2CaHgF8", "space_group": "P2/m", "property": "refractive index and optical absorption", "method": {"name": "r²SCAN by independent particles, moved to HSE06's gap, without excitons, local fields, phonons or spin–orbit coupling", "program": "dft", "known_error": "We have no test on magnets, and in our tests on 54 other crystals with direct gaps over 1.2 eV, it missed the refractive index measured below the gap by 3% on average."}, "notes": ["The onsets share the error of HSE06's gap. We have no test on such magnets, and in our tests on 44 magnetic insulators of 3d metals HSE06 missed the measured gap by 0.7 eV on average.", "The remaining notes are on the crystal's structure and ground state.", "r²SCAN can choose the wrong magnetic order, or give one to a crystal that really has none."], "caution": "Some of these results are doubtful; see the notes after them.", "structure": {"cell": {"a": 3.906, "b": 7.488, "c": 5.449, "beta": 94.89}, "sites": [["Na", "2i", 0, 0.2423, 0], ["Ca", "1g", 0.5, 0, 0.5], ["Hg", "1h", 0.5, 0.5, 0.5], ["F", "2m", -0.0071, 0, 0.2578], ["F", "2n", 0.054, 0.5, 0.2616], ["F", "4o", 0.4553, 0.2699, 0.7324]], "relaxed_in": "r²SCAN", "starting_structure": "a calculated one from the Alexandria database"}, "values": {"refractive_index_at_long_wavelengths": 2.26, "electronic_permittivity": 5.21, "refractive_index_at_589_nm": 1.39, "refractive_index_at_589_nm_by_polarisation": {"along b": 1.03, "at 40° from a": 0.92, "at 45° from c": 2.22}, "birefringence_at_long_wavelengths": 0.7, "birefringence_at_589_nm": 1.305, "abbe_number": null, "onset_of_direct_absorption_at_1_per_μm_eV": 0.98, "onset_above_band_gap_eV": 0.04, "onset_of_direct_absorption_at_10_per_μm_eV": 1.46, "direct_absorption_at_589_nm_per_μm": 22, "efficiency_of_an_ideal_solar_cell_0.5_μm_thick_by_direct_absorption_percent": 28.8}, "ground_state": {"method": "r²SCAN", "program": "dft", "energy_above_hull_meV_per_atom": 53, "magnetic_order": "antiferromagnetic", "kind_of_order_is_decided_in_this_method": false}, "notes_on_the_results": {"notes": ["Every transition is moved up by 0.80 eV, which makes the least direct gap 0.98 eV, as in HSE06. The band gap in HSE06 is 0.94 eV, and without phonons nothing is absorbed between the two.", "The transition across r²SCAN's least direct gap is forbidden or nearly so: its Kane energy 2|p|²/m is under 0.01 eV. No transition at that point up to 3.0 eV higher has a mean Kane energy of 1 eV.", "Up to 8 eV, the mean ε₂, smoothed by 0.1 eV, has peaks of 1.7 at 1.1 eV, 7.9 at 1.6 eV, 4.4 at 2.8 eV and 3.7 at 4.3 eV.", "Light of 589 nm lies above the direct gap, so the index there is the real part of a complex one, which we haven't tested and which can change fast with the wavelength. The mean index rises by 0.2158 from 656 to 486 nm, for an Abbe number of 1.9, which doesn't count, since the crystal absorbs at or near those wavelengths.", "The mean indices, the absorption, its onsets and the efficiency are from n and k averaged over the three principal polarisations, whose permittivities are the eigenvalues of the complex tensor. The electronic permittivity is the mean of those eigenvalues in the static limit, and so needn't be the mean index squared. At 589 nm the three polarisations have indices of 0.93, 1.03 and 2.21, and coefficients 4πk/λ of 11, 46 and 8.5 per μm. Where the polarisations differ much, a real film or powder can be far from their mean, depending on its grains' size and orientation. Strong transitions at lower photon energies push at least one polarisation's ε₁ near or below zero there. Local fields and those transitions' lifetimes would move and weaken that resonance, so the values at this wavelength are only rough.", "Sunlight (AM1.5G) offers 51.6 mA/cm² above the band gap of 0.94 eV, of which a film 500 nm thick on a mirror, with no reflection at its front, absorbs 48.4. With only the radiative loss of a perfect absorber with that gap, a film's efficiency would be 28.8%. That is as uncertain as the absorption near the edge.", "At photon energies where a polarisation has a negative ε₁ and an ε₂ under 0.05, it reflects light and hardly absorbs it, so its k counts as zero in the absorption, the onsets and the efficiency.", "The shift exceeds the gap that it corrects, so the strength of the absorption near the edge is uncertain. Where that absorption is strong, the index is uncertain too, even at long wavelengths. In a magnet one shift for all transitions is crude, and those within an ion's own shell, which colour many such crystals, are missing. If p, d or f levels of Hg form a band edge, spin–orbit coupling mixes them, which can brighten a weak or forbidden transition, though not one that parity forbids.", "The remaining notes are on the crystal's structure and ground state.", "The magnetic order is undecided, since the lowest states are too close to rank with confidence.", "In r²SCAN, a gap as narrow as this crystal's is often half the real one, or less."]}, "run_times": {"this_property": ["HSE06 single point with band energies, 2 runs (24 atoms, 30 k-points, spin-polarised): 63 s (bands at 7 k-points) and 93 s (bands at 11 k-points) on 16 vCPUs (Intel Xeon).", "r²SCAN single point with independent-particle optics (24 atoms, 300 k-points, 150-point k-mesh for the optics, 184 bands, k·p interpolation between the k-points, spin-polarised): 2.2 min on 16 vCPUs (Intel Xeon).", "r²SCAN single point with independent-particle optics (24 atoms, 300 k-points, 1 k-point for the optics, 38 empty bands, spin-polarised): 71 s on 16 vCPUs (Intel Xeon).", "Together these used 96 vCPU-minutes."]}}